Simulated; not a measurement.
{"material": "amorphous SiO₂/largely crystalline HfO₂ with an oxide layer of 50% Lu and 50% Y", "family": "dipole layers between amorphous silica and largely crystalline hafnia", "design": {"dopant": "Lu", "codopant": "Y", "share": 50}, "added_cations_1e14_per_cm2": {"Lu": 3.63, "Y": 3.63}, "method": "Learned potentials made this structure. NEP89 quenched the two films, and PET-MAD relaxed them, and then, with every mass set to 25 u, melted the middle of the stack at 5000 K, held it at 3200 K for 4.5 ps, cooled it to 1400 K in 9 ps and then to 100 K, and relaxed it. r²SCAN at 500 eV (PAW, Γ point, dipole correction) then relaxed it for up to 12 steps, towards 0.12 eV/Å. Atoms tagged 0 stayed where the potentials put them, and those tagged 2 moved as one body. The undoped stacks' and crystalline oxides' values were calculated beforehand in the DFT code, with the same PAW files. A threshold shift is the vacuum step of a blank, which is the same stack with a layer of HfO₂, less this stack's.", "check_against_measurements": "This method missed its check: for six elements, differences between mean shifts were 0.32 V off, where 0.25 was allowed and predicting no change gives 0.44. That supports a large change's direction, and not its size. The other quantities are unchecked. No measured shift was compared for Lu. Measured with Y alone, in other stacks: −0.14 V for 0.1 nm of its oxide, and −0.22 V for 0.7 nm (Zheng et al., IEEE Transactions on Electron Devices, 2022).", "limits": "There is no silicon channel, gate metal or fixed charge, and the layer was put at the interface by hand. The potentials have no explicit long-range electrostatics. PET-MAD's energies favour large dipoles more than r²SCAN's do, so it probably exaggerates differences between layers. The slab's free faces can set its gap. The melt's height is fixed by an assumed volume for each oxide, which the added thickness mostly repeats.", "note": "This is one small glass. Its step scatters from glass to glass by 0.6 to 1.2 V, depending on the layer, so only the mean of many is a prediction. A state's shares are as the DFT code divides it among the atoms, and another division would give other shares.", "zero_of_the_shifts": "The blank only adds HfO₂ to HfO₂, which should shift nothing, yet its vacuum step lies 0.26 ± 0.05 V from that of the stack with no layer, for an unknown cause. So the zero of these shifts is unsure by about that much, and those from the blank were mostly more negative than the measured ones.", "threshold_shift_of_all_cells_V": {"mean": -0.373, "standard_error": 0.077, "cells": 128, "mean_from_the_stack_with_no_layer": -0.108}, "r2SCAN": {"vacuum_step_hafnia_less_silica_eV": -0.469, "slab_gap_eV": 4.032, "highest_filled_state_shares": {"O": 0.91, "Si": 0.0, "Hf": 0.04, "Lu": 0.04, "Y": 0.01}, "lowest_empty_state_shares": {"O": 0.62, "Si": 0.11, "Hf": 0.02, "Lu": 0.04, "Y": 0.21}, "threshold_shift_V": -1.916, "largest_force_left_eV_per_angstrom": 0.083, "dopants": {"Lu": {"effective_coordination_number": 5.22, "oxygen_bond_angstrom": 2.198, "share_of_its_oxygens_on_Si": 0.5, "share_of_its_oxygens_on_Hf": 0.45}, "Y": {"effective_coordination_number": 5.09, "oxygen_bond_angstrom": 2.269, "share_of_its_oxygens_on_Si": 0.44, "share_of_its_oxygens_on_Hf": 0.5}}, "Si_O_Si_bridges": 39, "oxygens_on_one_Si": 18, "O_O_bonds": 0}, "structure_from_the_learned_potentials": {"cell_angstrom": [10.5, 10.5, 29.0], "elements": "O Si Si Si O O O Si O O O Si Si O Si O Si Si Si O Si O O Si O O O Si Si O O O O O Si O O Si O O Si O O O O Si O O Si O O O O Si O Si O O O Si Si O O Si O O O O O O O O Hf O O Hf O O O O Hf O O Hf Hf O Hf O O O Hf O Hf O O O O O Hf O Hf O O O Hf O O Hf O O Hf Hf O O Hf O O O O Hf Hf O O O O Hf O Hf O O Hf O O O Hf O O O Hf O Hf O O Hf Lu O O Y O Y O O O Lu O O Y O Y O O O Lu Lu", "tags": "11100011111001000110111001011001110001011000001100101011000001110010000121212211121221122211111221212111221211112122221122111122221211222222112111111111111111111111", "positions_angstrom": [[6.068, 3.274, 11.133], [4.527, 2.791, 11.045], [6.651, 6.972, 9.205], [1.159, 3.825, 6.014], [6.919, 7.622, 6.03], [6.469, 1.469, 6.251], [10.387, 4.413, 10.067], [2.76, 3.433, 13.468], [9.968, 2.958, 13.666], [1.921, 8.592, 14.272], [1.913, 4.651, 12.844], [8.874, 3.632, 6.339], [10.361, 4.846, 8.514], [6.304, 9.262, 12.609], [3.841, 4.795, 5.818], [1.033, 4.197, 7.6], [7.846, 0.888, 6.928], [8.298, 1.301, 9.907], [3.431, 10.324, 10.208], [4.77, 3.497, 5.419], [7.419, 4.101, 10.656], [9.864, 0.849, 10.118], [4.548, 6.334, 15.712], [8.081, 8.376, 6.913], [1.217, 0.791, 8.25], [0.167, 6.733, 13.091], [1.856, 8.238, 7.431], [7.65, 10.218, 12.454], [0.518, 10.479, 9.422], [8.982, 2.022, 6.633], [10.392, 9.069, 8.883], [8.186, 4.34, 12.073], [4.003, 9.219, 11.22], [7.609, 0.707, 13.755], [2.26, 1.358, 7.148], [3.602, 4.779, 7.417], [3.718, 9.927, 8.641], [0.435, 1.85, 14.35], [2.317, 4.683, 5.225], [8.159, 2.908, 9.814], [4.725, 0.139, 16.339], [7.567, 8.204, 8.473], [1.594, 2.268, 5.999], [10.159, 4.002, 5.388], [4.715, 6.122, 5.496], [6.066, 3.047, 6.302], [5.955, 7.669, 10.482], [7.448, 0.704, 11.146], [0.318, 7.854, 7.907], [0.245, 6.421, 8.68], [1.755, 10.191, 10.514], [8.157, 9.908, 6.372], [8.458, 4.875, 15.881], [4.162, 3.597, 8.359], [4.468, 0.162, 17.986], [5.237, 8.314, 11.784], [7.372, 3.883, 5.777], [3.384, 2.216, 7.96], [7.768, 0.681, 8.514], [3.17, 9.232, 7.265], [5.41, 7.195, 6.506], [3.928, 3.818, 9.927], [7.225, 5.52, 9.808], [8.466, 3.517, 16.725], [5.585, 6.609, 8.021], [2.811, 0.039, 6.371], [4.113, 1.264, 10.576], [9.612, 7.793, 6.786], [8.996, 4.578, 7.662], [4.389, 8.449, 6.574], [5.712, 3.369, 7.874], [5.836, 1.299, 16.233], [4.169, 0.04, 23.346], [9.566, 5.253, 19.676], [5.642, 0.041, 21.961], [3.024, 0.045, 19.599], [2.877, 8.797, 23.718], [8.162, 7.039, 21.767], [9.443, 8.766, 19.82], [7.091, 0.02, 18.129], [0.37, 8.728, 18.378], [8.165, 3.54, 21.768], [6.963, 8.873, 20.145], [4.17, 3.54, 23.349], [6.754, 5.293, 22.253], [1.706, 8.936, 20.102], [0.523, 1.772, 18.254], [5.637, 7.041, 21.959], [0.07, 1.79, 23.769], [0.07, 8.791, 23.772], [5.77, 1.87, 18.4], [8.952, 9.327, 12.262], [8.396, 3.656, 19.711], [9.764, 3.457, 17.735], [3.222, 4.037, 14.9], [2.916, 0.041, 21.76], [5.317, 8.789, 23.774], [9.685, 0.106, 17.98], [9.422, 3.54, 23.349], [6.921, 7.217, 18.084], [1.503, 5.294, 22.247], [3.426, 0.168, 15.47], [4.217, 8.634, 19.493], [7.856, 8.339, 15.149], [1.507, 1.792, 22.246], [0.386, 7.043, 21.956], [4.195, 5.446, 19.301], [6.757, 1.79, 22.254], [1.671, 1.552, 19.997], [6.998, 1.815, 20.075], [5.904, 8.811, 18.453], [8.284, 6.913, 19.578], [5.642, 3.541, 21.962], [9.637, 7.052, 17.935], [1.506, 8.793, 22.244], [0.391, 0.042, 21.955], [0.068, 5.292, 23.772], [5.315, 5.292, 23.775], [9.561, 1.886, 19.766], [3.258, 3.694, 19.538], [9.419, 7.041, 23.349], [8.168, 0.034, 21.768], [1.791, 5.266, 20.127], [0.848, 5.804, 15.935], [5.539, 9.212, 16.239], [8.469, 0.099, 19.673], [2.914, 3.543, 21.765], [9.424, 0.038, 23.348], [8.128, 5.293, 23.722], [8.13, 1.793, 23.724], [1.499, 10.077, 15.6], [2.874, 5.296, 23.718], [6.152, 3.888, 14.767], [7.098, 5.244, 20.165], [6.755, 8.791, 22.252], [2.91, 7.05, 21.763], [0.389, 3.543, 21.956], [2.878, 1.793, 23.717], [4.166, 7.042, 23.347], [5.318, 1.79, 23.775], [3.033, 6.956, 19.699], [0.132, 8.826, 16.306], [8.128, 8.79, 23.725], [4.817, 4.402, 16.003], [0.639, 5.304, 18.104], [1.765, 10.432, 17.871], [4.259, 1.845, 19.801], [2.203, 6.341, 14.452], [0.709, 1.619, 15.971], [0.459, 8.862, 12.642], [4.742, 7.326, 12.939], [4.57, 3.367, 17.751], [1.799, 7.204, 18.174], [10.37, 4.766, 12.141], [8.418, 2.195, 15.801], [7.291, 3.35, 17.899], [9.435, 6.886, 15.725], [3.996, 3.01, 12.529], [7.955, 10.476, 15.952], [0.226, 0.227, 14.027], [1.824, 3.426, 18.176], [1.896, 2.096, 13.658], [7.729, 2.919, 13.833], [5.848, 7.705, 14.754]]}, "structure_after_r2SCAN": {"cell_angstrom": [10.5, 10.5, 29.0], "elements": "O Si Si Si O O O Si O O O Si Si O Si O Si Si Si O Si O O Si O O O Si Si O O O O O Si O O Si O O Si O O O O Si O O Si O O O O Si O Si O O O Si Si O O Si O O O O O O O O Hf O O Hf O O O O Hf O O Hf Hf O Hf O O O Hf O Hf O O O O O Hf O Hf O O O Hf O O Hf O O Hf Hf O O Hf O O O O Hf Hf O O O O Hf O Hf O O Hf O O O Hf O O O Hf O Hf O O Hf Lu O O Y O Y O O O Lu O O Y O Y O O O Lu Lu", "tags": "11100011111001000110111001011001110001011000001100101011000001110010000121212211121221122211111221212111221211112122221122111122221211222222112111111111111111111111", "positions_angstrom": [[6.117, 3.244, 11.019], [4.57, 2.788, 10.991], [6.659, 6.972, 9.184], [1.159, 3.825, 6.014], [6.919, 7.622, 6.03], [6.469, 1.469, 6.251], [10.406, 4.386, 10.041], [2.812, 3.53, 13.318], [9.933, 2.914, 13.327], [1.946, 8.572, 14.027], [2.015, 4.788, 12.697], [8.874, 3.632, 6.339], [10.361, 4.846, 8.514], [6.31, 9.207, 12.516], [3.841, 4.795, 5.818], [1.033, 4.197, 7.6], [7.846, 0.888, 6.928], [8.307, 1.317, 9.886], [3.425, 10.333, 10.198], [4.77, 3.497, 5.419], [7.448, 4.116, 10.565], [9.869, 0.868, 10.105], [4.581, 6.379, 15.524], [8.081, 8.376, 6.913], [1.217, 0.791, 8.25], [-0.024, 6.767, 12.945], [1.856, 8.238, 7.431], [7.675, 10.135, 12.321], [0.51, 10.487, 9.413], [8.982, 2.022, 6.633], [10.392, 9.069, 8.883], [8.186, 4.391, 11.968], [3.978, 9.209, 11.192], [7.737, 0.589, 13.622], [2.26, 1.358, 7.148], [3.602, 4.779, 7.417], [3.718, 9.927, 8.641], [0.449, 1.861, 13.993], [2.317, 4.683, 5.225], [8.202, 2.917, 9.746], [4.78, 0.315, 15.868], [7.567, 8.204, 8.473], [1.594, 2.268, 5.999], [10.159, 4.002, 5.388], [4.715, 6.122, 5.496], [6.066, 3.047, 6.302], [5.92, 7.634, 10.442], [7.424, 0.728, 11.1], [0.318, 7.854, 7.907], [0.245, 6.421, 8.68], [1.752, 10.19, 10.488], [8.157, 9.908, 6.372], [8.625, 4.893, 15.404], [4.162, 3.597, 8.359], [4.515, 0.264, 17.528], [5.199, 8.287, 11.727], [7.372, 3.883, 5.777], [3.384, 2.216, 7.96], [7.768, 0.681, 8.514], [3.17, 9.232, 7.265], [5.41, 7.195, 6.506], [3.928, 3.833, 9.917], [7.257, 5.527, 9.727], [8.527, 3.587, 16.319], [5.585, 6.609, 8.021], [2.811, 0.039, 6.371], [4.12, 1.263, 10.552], [9.612, 7.793, 6.786], [8.996, 4.578, 7.662], [4.389, 8.449, 6.574], [5.712, 3.369, 7.874], [5.687, 1.632, 15.816], [4.169, 0.147, 22.893], [9.567, 5.37, 19.26], [5.642, 0.148, 21.508], [3.064, 0.129, 19.151], [2.877, 8.904, 23.265], [8.162, 7.146, 21.314], [9.434, 8.845, 19.384], [7.177, 0.13, 17.627], [0.382, 8.792, 17.974], [8.165, 3.647, 21.315], [6.959, 9.006, 19.679], [4.17, 3.647, 22.896], [6.754, 5.4, 21.799], [1.706, 9.027, 19.663], [0.552, 1.892, 17.881], [5.637, 7.148, 21.506], [0.07, 1.897, 23.316], [0.07, 8.898, 23.318], [5.78, 1.962, 17.975], [8.94, 9.244, 11.976], [8.4, 3.782, 19.275], [9.803, 3.56, 17.351], [3.31, 4.066, 14.756], [2.916, 0.148, 21.307], [5.317, 8.896, 23.321], [9.776, 0.198, 17.644], [9.422, 3.647, 22.896], [6.922, 7.366, 17.577], [1.503, 5.402, 21.794], [3.463, 0.264, 15.005], [4.237, 8.76, 19.041], [8.002, 8.333, 14.821], [1.507, 1.899, 21.792], [0.386, 7.151, 21.503], [4.23, 5.566, 18.943], [6.757, 1.897, 21.801], [1.682, 1.623, 19.566], [7.02, 1.908, 19.622], [5.927, 8.967, 17.985], [8.279, 7.016, 19.102], [5.642, 3.648, 21.509], [9.681, 7.13, 17.493], [1.506, 8.9, 21.791], [0.391, 0.149, 21.502], [0.068, 5.399, 23.318], [5.315, 5.399, 23.322], [9.571, 2.01, 19.354], [3.293, 3.799, 19.146], [9.419, 7.148, 22.895], [8.168, 0.141, 21.315], [1.807, 5.393, 19.674], [1.012, 5.862, 15.591], [5.587, 9.381, 15.784], [8.476, 0.214, 19.25], [2.914, 3.65, 21.311], [9.424, 0.145, 22.895], [8.128, 5.4, 23.269], [8.13, 1.9, 23.27], [1.582, 10.144, 15.266], [2.874, 5.404, 23.265], [6.254, 4.103, 14.41], [7.096, 5.363, 19.698], [6.755, 8.898, 21.799], [2.91, 7.157, 21.309], [0.389, 3.65, 21.503], [2.878, 1.901, 23.264], [4.166, 7.15, 22.894], [5.318, 1.897, 23.321], [3.068, 7.079, 19.258], [-0.003, 9.028, 15.876], [8.128, 8.897, 23.272], [4.97, 4.454, 15.747], [0.683, 5.4, 17.717], [1.826, 10.469, 17.416], [4.269, 1.892, 19.386], [2.545, 6.425, 14.309], [0.677, 1.628, 15.61], [0.452, 8.806, 12.408], [4.695, 7.294, 12.871], [4.618, 3.514, 17.497], [1.857, 7.332, 17.706], [10.379, 4.781, 12.102], [8.449, 2.204, 15.502], [7.297, 3.532, 17.44], [9.612, 6.877, 15.195], [4.093, 3.06, 12.472], [8.483, 10.348, 15.658], [0.311, 0.249, 13.639], [1.869, 3.509, 17.777], [1.9, 2.217, 13.368], [7.674, 2.838, 13.575], [6.012, 7.71, 14.585]]}, "run_times": ["melt and quench of 2 cells with the learned potential PET-MAD, 64 runs (164 atoms): 2,047 to 5,212 s each on 4 vCPUs (AMD EPYC, Intel Xeon).", "r²SCAN relaxation, 128 runs (164 atoms): 135 to 1,045 s each on 16 vCPUs (AMD EPYC, Intel Xeon).", "HSE06 single point, 4 runs (164 atoms): 810 to 1,024 s each on 16 vCPUs (Intel Xeon)."]}